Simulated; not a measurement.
{"formula": "Fe7O8", "space_group": "P-1", "property": "band gap and magnetic moments under pressure", "method": {"name": "r²SCAN+U (U = 2.5 eV on Fe), from cells of slightly less and more volume with the shape and atoms relaxed, at 0 K", "program": "dft", "known_error": "In our tests of r²SCAN on nine mostly stiff crystals without moments, the gap's dE/d ln V was on average 1.0 eV from the measured one and its dE/dP 7 meV per GPa, though a soft crystal's error per GPa can be many times that, and those tests say nothing of a magnet's slopes."}, "notes": ["The remaining notes are on the crystal's structure and ground state.", "In our tests on oxides, the gap in r²SCAN with a U missed measured ones by 0.5 eV on average, and was about as often too wide as too narrow.", "r²SCAN+U can choose the wrong magnetic order, or give one to a crystal that really has none."], "caution": "Some of these results are doubtful; see the notes after them.", "values": {"gap_slope_with_pressure_meV_per_GPa": -7.9, "gap_slope_with_log_volume_eV": 1.22, "least_direct_gap_slope_with_log_volume_eV": 0.81, "log_moment_slope_with_log_volume": 0.09, "hydrostatic_bulk_modulus_GPa": 155}, "structure": {"cell": {"a": 6.045, "b": 6.045, "c": 10.505, "alpha": 74.01, "beta": 73.46, "gamma": 60.71}, "sites": [["Fe", "1a", 0, 0, 0], ["Fe", "1b", 0, 0, 0.5], ["Fe", "1c", 0, 0.5, 0], ["Fe", "1d", 0.5, 0, 0], ["Fe", "1e", 0.5, 0.5, 0], ["Fe", "1f", 0.5, 0, 0.5], ["Fe", "1g", 0, 0.5, 0.5], ["Fe", "1h", 0.5, 0.5, 0.5], ["Fe", "2i", 0.2408, 0.2589, 0.2512], ["Fe", "2i", 0.251, 0.7552, 0.7514], ["Fe", "2i", 0.254, 0.752, 0.2505], ["O", "2i", 0.1161, 0.1486, 0.1183], ["O", "2i", 0.1229, 0.6558, 0.6218], ["O", "2i", 0.1305, 0.1276, 0.6073], ["O", "2i", 0.1417, 0.6378, 0.1151], ["O", "2i", 0.3516, 0.8814, 0.3812], ["O", "2i", 0.3666, 0.3745, 0.893], ["O", "2i", 0.3819, 0.3577, 0.3821], ["O", "2i", 0.3988, 0.8351, 0.8742]], "relaxed_in": "r²SCAN+U (U = 2.5 eV on Fe)", "starting_structure": "a calculated one from the Materials Project"}, "ground_state": {"method": "r²SCAN+U", "program": "dft", "energy_above_hull_meV_per_atom": 69, "band_gap_eV": 0.96, "magnetic_order": "ferrimagnetic"}, "notes_on_the_results": {"notes": ["With 2% less and more volume (steps of 0.02 in ln V), and the shape and atoms relaxed, in the same magnetic order, the pressure changes by +3.25 and −2.94 GPa, which is a bulk modulus of 155 GPa. Each 1% of volume changes a by 0.29%, b by 0.34% and c by 0.33%, and the angles too.", "The r²SCAN+U gap changes by −24 meV when squeezed and by +25 meV when stretched, so dE/d ln V is 1.22 eV and dE/dP is −7.9 meV per GPa.", "The least direct gap changes by −15 meV when squeezed and by +18 meV when stretched, so its dE/d ln V is 0.81 eV and its dE/dP is −5.3 meV per GPa.", "The integral of the spin density's size, which is 1.86 μB per atom, changes by −0.19% when squeezed and by +0.18% when stretched, so d ln m/d ln V is 0.09. The net moment doesn't change.", "A slope of under 1 eV in the volume is within the method's error, so even its sign is unsure.", "The remaining notes are on the crystal's structure and ground state.", "The lowest calculated mixture of competing phases rests on the fitted energy of Fe, with which that metal's compounds are usually off by 0.1 eV for each of its atoms, and seldom by over 0.3. Alloys and other metal-rich compounds of Fe are left out in r²SCAN+U, and one of them might lower the mixture."]}, "run_times": {"this_property": ["r²SCAN+U relaxation in a fixed cell, 9 runs (30 atoms, 108 k-points, spin-polarised): from 55 s (1 step) to 5.1 min (6 steps) on 16 vCPUs (AMD EPYC), summing to 34 min.", "r²SCAN+U single point with band energies, 3 runs (30 atoms, 108 k-points, bands at 94 k-points, spin-polarised): 68 to 87 s each on 16 vCPUs (AMD EPYC), summing to 3.9 min.", "Together these used 10 vCPU-hours."]}}